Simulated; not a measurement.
{"formula": "C2H7O2N3", "space_group": "P-1", "property": "electric field gradients and quadrupole couplings", "method": {"name": "r²SCAN+rVV10", "program": "dft", "known_error": "In our tests on 74 crystals, 83 quadrupole couplings of various elements lay typically 10% from the measured ones, and within 25% four times in five, though small ones can be far off."}, "notes": ["The gradients are for atoms at rest. Vzz is the tensor's principal value of largest size. A coupling is the size of eQVzz/h, for the isotope's tabulated quadrupole moment Q (Stone, IAEA, INDC(NDS)-0833, 2021). A site's number counts its element's sites in the structure's order.", "Our tests had no ²H, and no ¹⁴N in a molecule. Where water or a CH₃, NH₃ or NH₄ group turns, a measured coupling is an average, and can be far smaller.", "The remaining notes are on the crystal's structure and ground state.", "In a crystal of molecules, the gap in r²SCAN+rVV10 was typically 35 to 45% narrower than by G₀W₀ in our tests."], "values": {"sites": {"C1": {"Vzz_1e21_V_per_m2": 3.67, "asymmetry": 0.2}, "C2": {"Vzz_1e21_V_per_m2": 2.31, "asymmetry": 0.36}, "H1": {"Vzz_1e21_V_per_m2": 2.85, "asymmetry": 0.03, "isotope": "2H", "quadrupole_coupling_size_MHz": 0.197, "highest_NQR_line_MHz": 0.149}, "H2": {"Vzz_1e21_V_per_m2": 2.72, "asymmetry": 0.04, "isotope": "2H", "quadrupole_coupling_size_MHz": 0.188, "highest_NQR_line_MHz": 0.143}, "H3": {"Vzz_1e21_V_per_m2": 2.57, "asymmetry": 0.08, "isotope": "2H", "quadrupole_coupling_size_MHz": 0.178, "highest_NQR_line_MHz": 0.137}, "H4": {"Vzz_1e21_V_per_m2": 2.6, "asymmetry": 0.04, "isotope": "2H", "quadrupole_coupling_size_MHz": 0.18, "highest_NQR_line_MHz": 0.137}, "H5": {"Vzz_1e21_V_per_m2": 2.75, "asymmetry": 0.07, "isotope": "2H", "quadrupole_coupling_size_MHz": 0.19, "highest_NQR_line_MHz": 0.146}, "H6": {"Vzz_1e21_V_per_m2": 2.44, "asymmetry": 0.03, "isotope": "2H", "quadrupole_coupling_size_MHz": 0.168, "highest_NQR_line_MHz": 0.128}, "H7": {"Vzz_1e21_V_per_m2": 2.47, "asymmetry": 0.0, "isotope": "2H", "quadrupole_coupling_size_MHz": 0.171, "highest_NQR_line_MHz": 0.128}, "O1": {"Vzz_1e21_V_per_m2": 23.3, "asymmetry": 0.46, "isotope": "17O", "quadrupole_coupling_size_MHz": 14.4, "highest_NQR_line_MHz": 4.17}, "O2": {"Vzz_1e21_V_per_m2": 22.0, "asymmetry": 0.79, "isotope": "17O", "quadrupole_coupling_size_MHz": 13.6, "highest_NQR_line_MHz": 3.72}, "N1": {"Vzz_1e21_V_per_m2": 2.33, "asymmetry": 0.31, "Vzz_axis": "towards a neighbouring C", "isotope": "14N", "quadrupole_coupling_size_MHz": 1.15, "highest_NQR_line_MHz": 0.952}, "N2": {"Vzz_1e21_V_per_m2": 8.78, "asymmetry": 0.32, "Vzz_axis": "at 20° to its shortest bond (to N)", "isotope": "14N", "quadrupole_coupling_size_MHz": 4.34, "highest_NQR_line_MHz": 3.6}, "N3": {"Vzz_1e21_V_per_m2": 1.94, "asymmetry": 0.44, "Vzz_axis": "at 29° to its shortest bond (to O)", "isotope": "14N", "quadrupole_coupling_size_MHz": 0.958, "highest_NQR_line_MHz": 0.824}}}, "structure": {"cell": {"a": 4.235, "b": 6.258, "c": 8.407, "alpha": 106.53, "beta": 93.26, "gamma": 95.53}, "sites": [["C", "2i", 0.0546, 0.3334, 0.3093], ["C", "2i", 0.0997, 0.8782, 0.6607], ["H", "2i", 0.0077, 0.7803, 0.9493], ["H", "2i", 0.0764, 0.0077, 0.3476], ["H", "2i", 0.1117, 0.5422, 0.6844], ["H", "2i", 0.2006, 0.8342, 0.5399], ["H", "2i", 0.2557, 0.408, 0.4014], ["H", "2i", 0.2672, 0.4382, 0.1238], ["H", "2i", 0.3527, 0.1801, 0.1313], ["O", "2i", 0.3108, 0.7133, 0.098], ["O", "2i", 0.3968, 0.2602, 0.6724], ["N", "2i", 0.1765, 0.2871, 0.1421], ["N", "2i", 0.3446, 0.9854, 0.7954], ["N", "2i", 0.4719, 0.1767, 0.7868]], "relaxed_in": "r²SCAN+rVV10", "starting_structure": "a measured one from the Crystallography Open Database"}, "ground_state": {"method": "r²SCAN+rVV10", "program": "dft", "energy_above_hull_meV_per_atom": 371, "magnetic_order": "none"}, "notes_on_the_results": {"notes": ["By Löwdin's projections, N1's p orbital along the axis of Vzz holds 1.27 electrons, and the two across it 1.41 each on average; N2's p orbital along the axis of Vzz holds 1.00 electrons, and the two across it 1.44 each on average; N3's p orbital along the axis of Vzz holds 0.97 electrons, and the two across it 1.13 each on average. These counts move charge from anions to cations, so they compare only between sites with like neighbours, and to about 0.03 electron. In our tests such counts followed large changes of a gradient, but not always those of about 10%.", "The remaining notes are on the crystal's structure and ground state.", "Its volume ends 5% smaller than in the measured structure from which it began. The calculation leaves out thermal and zero-point expansion."]}, "run_times": {"this_property": ["r²SCAN+rVV10 single point with electric field gradients (28 atoms, 192 k-points): 10 s on 16 vCPUs (AMD EPYC).", "r²SCAN+rVV10 single point (28 atoms, 192 k-points): 12 s on 16 vCPUs (AMD EPYC).", "Together these used 5.9 vCPU-minutes."]}}